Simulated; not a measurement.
{"formula": "CsGeI3", "space_group": "R3m", "property": "an insulator's quasiparticle gap, as photoemission measures it", "method": {"name": "G₀W₀, starting from the crystal as relaxed in r²SCAN+rVV10", "program": "dft", "settings": {"start": "r²SCAN"}, "as_run": ["G₀W₀ from r²SCAN, by the DFT code, on the structure that r²SCAN+rVV10 relaxed in the DFT code, with the screening's full dependence on frequency and without spin–orbit coupling or phonons."], "by_quantity": ["band gap, least direct gap: G₀W₀ from r²SCAN"], "in_general": "One step of many-body perturbation theory corrects a starting functional's band edges for screened exchange and correlation. Excitons, phonons and spin–orbit coupling, which usually lower absorption edges, are left out. Started from r²SCAN it averaged 0.1 eV above 24 simple solids' measured gaps, and started from HSE06 0.3, scattering by 0.2. From r²SCAN, shallow filled d levels left gaps too narrow, by 1.4 eV in CuCl and 0.5 in ZnO, probably partly because our basis is incomplete. The DFT code calculates the quasiparticle levels. Our own scripts extrapolate them in plane waves and k-points, interpolate the corrections onto the crystal's denser bands, and for heavy atoms may estimate spin–orbit coupling from its effect in r²SCAN."}, "notes": ["G₀W₀ from r²SCAN, by the DFT code, on the structure that r²SCAN+rVV10 relaxed in the DFT code, with the screening's full dependence on frequency and without spin–orbit coupling or phonons."], "structure": {"cell": {"a": 8.322, "c": 10.51}, "sites": [["Cs", "3a", 0, 0, 0], ["Ge", "3a", 0, 0, 0.4682], ["I", "9b", 0.1657, 0.8343, 0.3367]], "relaxed_in": "r²SCAN+rVV10", "starting_structure": "a measured one from the Crystallography Open Database"}, "values": {"band_gap_by_G₀W₀_from_r²SCAN_in_eV": 1.43, "least_direct_gap_by_G₀W₀_from_r²SCAN_in_eV": 1.43, "excess_of_the_least_direct_gap_over_the_band_gap_by_G₀W₀_from_r²SCAN_in_eV": 0}, "notes_on_the_results": {"notes": ["Band gap by G₀W₀: 1.43 eV, direct, at the zone-boundary point k = (0, 0, 1.5). Here k is in the reciprocal axes of the conventional cell.", "In r²SCAN without rVV10, G₀W₀'s two edge states lie 0.84 eV apart. With bare exact exchange in place of r²SCAN's exchange and correlation they would lie 4.6 eV apart, so screening takes back 3.1 eV. The quasiparticles' weights Z are 0.77 at the top and 0.76 at the bottom.", "Convergence: 128 k-points, with the screening and the empty bands cut off at 100 eV, give an unconverged 1.33 eV. Extrapolating the mesh, from 64 and 128 points, changes that by −0.04 eV. Extrapolating the basis, by runs with harder PAW files and cutoffs of up to 260 eV on a coarser mesh, and by a remainder that is fitted to higher cutoffs in small cells, changes it by +0.14 eV. The numerical error is about ±0.06 eV, mostly from the basis.", "Spin–orbit coupling narrows r²SCAN's gap by 0.11 eV, and with its effect on each edge G₀W₀ would give about 1.33 eV."], "on_the_method": {"caveats": ["The numerical error is about ±0.06 eV, mostly from the basis."], "uncertainty_of_the_calculation": {"band gap": "0.06 eV"}}}, "run_times": {"this_calculation": ["G₀W₀@r²SCAN quasiparticle energies with their ground state, 5 runs (5 atoms): from 32 s (2 k-points, 514 bands, 100 eV screening cutoff) to 11 min (2 k-points, 2,037 bands, 260 eV screening cutoff) on 4 vCPUs, summing to 22 min.", "G₀W₀@r²SCAN quasiparticle energies with their ground state, 2 runs (5 atoms, 514 bands, 100 eV screening cutoff): 3.7 min (4×4×4 k-mesh) and 18 min (128 k-points) on 16 vCPUs (AMD EPYC).", "r²SCAN+rVV10 single point with band energies, 2 runs (5 atoms, 108 k-points): 16 s (bands at 2 k-points) and 21 s (bands at 19 k-points) on 4 vCPUs (Intel Xeon).", "r²SCAN single point, 2 runs (5 atoms): 8 s (54 k-points) and 11 s (196 k-points) on 4 vCPUs (Intel Xeon).", "r²SCAN single point with band energies, 4 runs (5 atoms, 108 k-points): from 6 s (bands at 2 k-points) to 27 s (bands at 101 k-points) on 4 vCPUs, summing to 51 s.", "r²SCAN+SOC single point with band energies (5 atoms, 80 k-points, with a search for the band edges over many further k-points): 56 s on 16 vCPUs (AMD EPYC).", "Together these used 7.7 vCPU-hours."]}}